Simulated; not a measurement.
{"formula": "Y3BiO3", "space_group": "C2/m", "property": "point defect", "of": {"defect": "Mg on Y's site", "site": ["Y", "4i", 0.1291, 0, 0.9038]}, "method": {"name": "r²SCAN supercell at one k-point, searched from several starting structures in PBEsol, corrected for its size, and set against HSE06's band edges", "program": "VASP 6.6.1, with our DFT code for the band edges and the permittivity, and pydefect 0.10.1 for the correction", "known_error": "Twenty-four acceptors' levels were 0.26 eV from measured ones on average, and mostly too deep; formation energies were 0.5 eV off for Schottky and Frenkel pairs, nearly all in halides, and a like calculation of neutral oxygen vacancies was 0.8 eV off."}, "notes": ["Only the nearest neighbours are listed, so longer bonds may be left out."], "caution": "Some of these results are doubtful; see the notes after them.", "values": {"host_band_gap_eV": 0.71, "stable_charges": [0, -1], "further_charges_may_be_stable": true, "transition_levels": [{"charges": "0/-1", "above_valence_band_eV": null, "below_conduction_band_eV": null}], "formation_energy_with_fermi_level_at_valence_band_top_eV": {"0": null, "-1": 0.49}, "formation_energy_with_fermi_level_in_mid_gap_eV": 0.13, "growth_for_these_energies": {"favours_the_defect": "most", "chemical_potentials_from_elements_at_0_K_eV": {"Mg": -0.38, "Y": -1.33}, "in_equilibrium_with": ["the phases into which the crystal would decompose, in its place", "solid YBi from the Materials Project", "solid Y₂O₃ from the Materials Project", "solid MgO from the Materials Project", "solid Y₂BiO₂ from the Materials Project"]}}, "structure": {"cell": {"a": 13.114, "b": 3.897, "c": 11.737, "beta": 118.43}, "sites": [["Y", "4i", 0.1221, 0, 0.4403], ["Y", "4i", 0.1291, 0, 0.9038], ["Y", "4i", 0.3459, 0, 0.795], ["Bi", "4i", 0.3815, 0, 0.3197], ["O", "4i", 0.0623, 0, 0.1911], ["O", "4i", 0.3108, 0, 0.5922], ["O", "4i", 0.3374, 0, 0.9857]], "relaxed_in": "r²SCAN", "starting_structure": "a guess, made by putting other elements into another crystal's structure, and relaxing or resizing it with learned potentials"}, "ground_state": {"method": "r²SCAN", "program": "our DFT code", "energy_above_hull_meV_per_atom": 36, "magnetic_order": "none"}, "notes_on_the_results": {"notes": ["Charges from +1 to −1 were calculated, in a supercell of 70 atoms whose images lie 11.7 Å apart. There, at one mean-value k-point, away from Γ, VASP relaxed ten defect structures with PBEsol, and then, with r²SCAN, the best at each charge that the defect held. A relaxation stops, often at its first step in the second functional, once it is predicted to gain under 4 meV more in the first or 8 meV in the second, and that gain is counted. One that runs out of steps may have up to 50 meV left. The size correction (after Kumagai and Oba) uses a static permittivity of 21 to 29 by axis. Of three sites it is on the one that is lowest at a charge of −1, by 0.20 and 0.48 eV in PBEsol. Its other charges were started only there, and on another site its levels may differ.", "Aligned by the mean electrostatic potential, HSE06's valence-band top lies 0.10 eV below r²SCAN's, and its conduction-band bottom 0.16 eV above r²SCAN's, whose gap is 0.45 eV with the supercell's settings. These values leave out spin–orbit coupling, which hardly changes the ground state's gap. Unless it is said below, a deep level stays put while those edges move, so its depth changes by that edge's shift.", "The level (0/−1) isn't settled: at a charge of 0, not every starting structure settled in the search for a distortion that traps its hole. It isn't known whether the defect can turn positive.", "At a charge of −1, it has 3 O at 1.98 to 2.16 Å, where Y had 4 O at 2.21 to 2.43 Å (of which 1 O is now 3.56 Å away), and lies 0.3 Å off the site, and one O atom has moved 0.9 Å away from the defect's site.", "These energies put the crystal 36 meV per atom above its competing phases of other formulas, so it is taken as level with them, which narrows the chemical potentials' range or fixes them.", "These further numbers aren't settled. With a calculated band mass of 0.3 free-electron masses, a hydrogen-like model would bind the hole at a charge of 0 by under 0.01 eV.", "These numbers aren't settled, and are only for information. With the Fermi level at the valence-band top, the formation energy came out at 0.48 eV or less at a charge of 0. A bound isn't a run's energy, but that of the next charge with a weakly bound carrier added.", "O₂ is taken as no richer than at 1000 K and 1 bar, and all else is at 0 K. With the Fermi level less than 0.22 eV below the conduction-band bottom its energy is below zero, so it would form until it had pushed the Fermi level back.", "The remaining notes are on the crystal's structure and ground state.", "In r²SCAN, a gap as narrow as this crystal's is often half the real one, or less."]}, "run_times": {"this_property": ["Our DFT code, r²SCAN single point (14 atoms, 36 k-points): 9 s on 4 vCPUs (AMD EPYC).", "Our DFT code, HSE06 single point with band energies, 2 runs (14 atoms, 81 k-points): 3.1 min (bands at 3 k-points) and 4.1 min (bands at 1 k-point) on 16 vCPUs (AMD EPYC).", "Our DFT code, r²SCAN single point with band energies (14 atoms, 100 k-points, bands at 4 k-points): 19 s on 4 vCPUs (AMD EPYC).", "Our DFT code, r²SCAN DFPT Γ-point phonons, permittivity and Born charges with their ground state (14 atoms, 108 k-points, 192-point k-mesh for the density and further k-points of its own for the field's response): 4.4 min on 16 vCPUs (AMD EPYC).", "pydefect, finite-size charge corrections, 9 runs: 2 to 3 s each on 4 vCPUs, summing to 24 s.", "Its runs, timed or not, include those on the perfect crystal, and any on an element, but not those behind its hull of competing phases."]}}